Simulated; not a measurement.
{"material": "amorphous GeO₂", "defect": "Ir in place of Ge", "method": "These results are calculated by density functional theory, in the hybrid HSE06 unless a key names another functional. The film is modelled by 6 periodic cells, with no surface, which were chosen from 11 for a low energy and a wide gap. First the learned potential PET-MAD-S 1.6 quenched them from the melt at about 60 K/ps, with springs to keep hot anions from pairing. r²SCAN then aged each by keeping whichever of over 100 local disturbances lowered it, and r²SCAN+rVV10 relaxed it to zero stress. Plain r²SCAN then relaxed its atoms once more. Each site is a random Ge atom of a cell. The film only relaxes about the defect, and isn't melted or annealed with it, so an impurity that was there during growth may be bonded otherwise. Our plane-wave PAW DFT code relaxed each charge at fixed volume and spin, first in r²SCAN (500 eV) from distorted starts and from the neighbouring charges' structures, and then in HSE06 (450 eV) from the best of those, at the k-point (¼, ¼, ¼), with Γ too for the band edges. Spin–orbit coupling and zero-point motion are left out. Charged cells have Kumagai and Oba's correction, and vertical levels that of Gake et al., both in our own code, with the film's dielectric constants from perturbation theory in r²SCAN, at Γ in one to three of its cells.", "known_error": "In our tests, mostly on vacancies, H and main-group guests in oxides and nitrides, a site's thermodynamic level in HSE06 moved by 0.05 eV in VASP at the same structures (root mean square), by 0.2 in a cell four times as large, and by 0.2 with 60% more starts, which moved a mean of six sites by 0.1. Most hardly moved, and a few by 1 eV or more. Those starts moved HSE06's vertical levels by 0.4 eV, and formation energies in both HSE06 and r²SCAN by 0.2, apart from two sites in Si₃N₄. Where we compared them, HSE06's gaps of such cells lay from about 1.5 eV under measured ones (SiO₂ and AlN) to about 1 over (Nb₂O₅), so whether a level near an edge is in a real film's gap isn't settled.", "check_against_measurements": "In HSE06, eleven vertical levels in amorphous oxides were 0.9 eV from measured absorption, photoemission and detrapping energies (root mean square), which misses our bar of 0.6, though an absorption also has the attraction that these leave out. The error in a change was 1.2 eV, against 2.1 for predicting none. HSE06's thermodynamic levels in two silicate glasses failed against redox potentials in melts: under 80% of pairs were in order, and changes were worse than predicting none. A melt compensates each charge and these cells don't, and the errors follow the defect's charge, by about 1 eV for each unit.", "definitions": "A level is the Fermi level at which two relaxed charges are equal in energy, whatever barrier lies between them. A vertical level keeps the atoms of its first charge, and has no attraction between electron and hole. Each method's edges are its own highest filled and lowest empty levels of the same cell with nothing added. They can be tail states, and they and the film's own traps can lie on the miscoordinated atoms that a fast quench leaves. U is the level at which a charge gains an electron less that at which it loses one. It is given only at sites where every carrier is on or beside the defect, and the spin on the Ir changes in both steps with no bond between anions made or broken, so its mean needn't be the difference of the mean levels. A carrier counts as spread if under about half of it lies in a sphere of 15 atoms' volume. So small a cell can't hold a shallow, hydrogen-like state. A state with no unpaired electron is spin-restricted. Each method has its own state of each charge, which is the lowest that it found, except that one with a spread carrier has to be 0.7 eV lower to count, and one with a carrier trapped elsewhere 0.5 eV. Charges that weren't tried can be lower, as the film itself can trap further carriers. A bond is any contact within 0.45 Å of the covalent radii's sum that no third atom bridges at over 80°. Formation energies have the Fermi level at the method's own valence edge, and exchange atoms with fcc Ir and Ge. They leave out what the glass itself gained, where undoing the defect shows a gain. If the Ir held all the change, its formal valence would be the charge plus 4.", "charges_tried": ["+1", "0", "−1", "−2"], "charges_left_out_as_too_large_for_the_cell": ["−3"], "sites": 6, "levels": [{"charges": "+1/0", "above_valence_edge_in_hse06_ev": {"mean": 2.29, "standard_deviation": 0.35, "sites": 6}, "below_conduction_edge_in_hse06_ev": {"mean": 2.94, "standard_deviation": 0.35, "sites": 6}, "above_valence_edge_by_site_in_hse06_ev": [2.62, 1.97, 2.61, 1.84, 2.11, 2.57], "above_valence_edge_in_r2scan_ev": {"mean": 1.49, "standard_deviation": 0.31, "sites": 6}}, {"charges": "0/−1", "above_valence_edge_in_hse06_ev": {"mean": 3.84, "standard_deviation": 0.39, "sites": 6}, "below_conduction_edge_in_hse06_ev": {"mean": 1.39, "standard_deviation": 0.45, "sites": 6}, "above_valence_edge_by_site_in_hse06_ev": [3.33, 4.07, 4.38, 3.45, 3.97, 3.83], "above_valence_edge_in_r2scan_ev": {"mean": 2.99, "standard_deviation": 0.44, "sites": 6}}, {"charges": "−1/−2", "above_valence_edge_in_hse06_ev": {"mean": 4.68, "standard_deviation": 0.61, "sites": 6}, "below_conduction_edge_in_hse06_ev": {"mean": 0.54, "standard_deviation": 0.63, "sites": 6}, "above_valence_edge_by_site_in_hse06_ev": [4.39, 4.84, 5.69, 3.98, 4.95, 4.26], "above_valence_edge_in_r2scan_ev": {"mean": 3.69, "standard_deviation": 0.58, "sites": 6}, "notes_on_hse06": ["At 1 of the 6 sites it lies above the conduction edge, so charge −2 is at best metastable."]}], "vertical_levels": [{"from_charge": "+1", "to_charge": "0", "above_valence_edge_in_hse06_ev": {"mean": 3.81, "standard_deviation": 0.4, "sites": 6}, "below_conduction_edge_in_hse06_ev": {"mean": 1.41, "standard_deviation": 0.44, "sites": 6}, "above_valence_edge_by_site_in_hse06_ev": [4.04, 3.13, 3.97, 3.87, 3.61, 4.25]}, {"from_charge": "0", "to_charge": "+1", "above_valence_edge_in_hse06_ev": {"mean": 0.92, "standard_deviation": 0.48, "sites": 6}, "below_conduction_edge_in_hse06_ev": {"mean": 4.31, "standard_deviation": 0.42, "sites": 6}, "above_valence_edge_by_site_in_hse06_ev": [1.57, 0.94, 1.4, 0.44, 0.67, 0.49]}, {"from_charge": "0", "to_charge": "−1", "above_valence_edge_in_hse06_ev": {"mean": 5.06, "standard_deviation": 0.24, "sites": 6}, "below_conduction_edge_in_hse06_ev": {"mean": 0.17, "standard_deviation": 0.23, "sites": 6}, "above_valence_edge_by_site_in_hse06_ev": [5.33, 4.86, 5.39, 4.91, 4.94, 4.91], "notes_on_hse06": ["At 1 of the 6 sites it lies within the conduction band."]}, {"from_charge": "−1", "to_charge": "0", "above_valence_edge_in_hse06_ev": {"mean": 2.42, "standard_deviation": 0.73, "sites": 6}, "below_conduction_edge_in_hse06_ev": {"mean": 2.81, "standard_deviation": 0.78, "sites": 6}, "above_valence_edge_by_site_in_hse06_ev": [1.77, 2.14, 3.38, 1.52, 2.97, 2.74]}, {"from_charge": "−1", "to_charge": "−2", "above_valence_edge_in_hse06_ev": {"mean": 5.99, "standard_deviation": 0.54, "sites": 5}, "below_conduction_edge_in_hse06_ev": {"mean": -0.75, "standard_deviation": 0.58, "sites": 5}, "above_valence_edge_by_site_in_hse06_ev": [5.55, 6.13, null, 5.31, 6.54, 6.42], "notes_on_hse06": ["At 5 of the 6 sites it lies within the conduction band.", "At 1 of the 6 sites there is no value, as a carrier lay away from the defect, the orbital nearest the gap wasn't the defect's, the changed state wasn't found on it, or a calculation failed. The mean leaves such sites out."]}, {"from_charge": "−2", "to_charge": "−1", "above_valence_edge_in_hse06_ev": {"mean": 3.09, "standard_deviation": 0.84, "sites": 6}, "below_conduction_edge_in_hse06_ev": {"mean": 2.14, "standard_deviation": 0.81, "sites": 6}, "above_valence_edge_by_site_in_hse06_ev": [3.36, 3.4, 4.42, 2.16, 2.9, 2.28]}], "u_by_charge_in_hse06_ev": {"0": {"mean": 1.55, "standard_deviation": 0.5, "sites": 6}, "−1": {"mean": 0.84, "standard_deviation": 0.33, "sites": 6}}, "states_in_hse06": [{"charge": "+1", "sites_by_where_its_carriers_lie": {"on or beside the defect": 6}, "sites_where_it_is_the_lowest_of_the_charges_tried_somewhere_in_the_gap": 6, "sites_by_unpaired_electrons": {"0": 6}, "bonds_of_the_added_Ir": {"O": {"mean_number": 4.7, "mean_length_angstrom": 1.89}}, "formation_energy_in_r2scan_ev": {"mean": 3.71, "standard_deviation": 0.47, "sites": 6}}, {"charge": "0", "sites_by_where_its_carriers_lie": {"on or beside the defect": 6}, "sites_where_it_is_the_lowest_of_the_charges_tried_somewhere_in_the_gap": 6, "sites_by_unpaired_electrons": {"1": 3, "3": 3}, "sites_by_element_with_most_spin": {"Ir": 6}, "spin_on_the_added_Ir_where_the_state_has_unpaired_electrons": {"mean": 1.25, "standard_deviation": 0.68, "sites": 6}, "bonds_of_the_added_Ir": {"O": {"mean_number": 4.7, "mean_length_angstrom": 1.94}}, "formation_energy_in_r2scan_ev": {"mean": 5.2, "standard_deviation": 0.44, "sites": 6}}, {"charge": "−1", "sites_by_where_its_carriers_lie": {"on or beside the defect": 6}, "sites_where_it_is_the_lowest_of_the_charges_tried_somewhere_in_the_gap": 6, "sites_by_unpaired_electrons": {"2": 5, "0": 1}, "sites_by_element_with_most_spin": {"Ir": 5}, "spin_on_the_added_Ir_where_the_state_has_unpaired_electrons": {"mean": 1.29, "standard_deviation": 0.19, "sites": 5}, "bonds_of_the_added_Ir": {"O": {"mean_number": 4.0, "mean_length_angstrom": 1.95}, "Ge": {"mean_number": 0.3, "mean_length_angstrom": 2.44}}, "formation_energy_in_r2scan_ev": {"mean": 8.2, "standard_deviation": 0.56, "sites": 6}}, {"charge": "−2", "sites_by_where_its_carriers_lie": {"on or beside the defect": 6}, "sites_where_it_is_the_lowest_of_the_charges_tried_somewhere_in_the_gap": 5, "sites_by_unpaired_electrons": {"1": 5, "3": 1}, "sites_by_element_with_most_spin": {"Ir": 6}, "spin_on_the_added_Ir_where_the_state_has_unpaired_electrons": {"mean": 0.87, "standard_deviation": 0.44, "sites": 6}, "bonds_of_the_added_Ir": {"O": {"mean_number": 4.0, "mean_length_angstrom": 2.0}, "Ge": {"mean_number": 0.8, "mean_length_angstrom": 2.4}}, "formation_energy_in_r2scan_ev": {"mean": 11.89, "standard_deviation": 0.9, "sites": 6}}], "film": {"cells": 6, "atoms_in_a_cell": {"Ge": 36, "O": 72}, "atoms_of_all_its_cells_by_number_of_bonds_in_r2scan": {"Ge": {"4": 215, "5": 1}, "O": {"2": 431, "3": 1}}, "density_in_r2scan_rvv10_g_per_cm3": 3.62, "static_dielectric_constant_in_r2scan": 5.36, "electronic_dielectric_constant_in_r2scan": 2.6, "gap_in_hse06_ev": 5.22, "gap_in_r2scan_ev": 3.94, "cells_found_to_trap_one_hole_stably_with_nothing_added_in_hse06": "6 of 6", "level_of_that_hole_above_valence_edge_in_hse06_ev": {"mean": 0.5, "standard_deviation": 0.11, "sites": 6}, "cells_found_to_trap_one_electron_stably_with_nothing_added_in_hse06": "1 of 6"}, "run_times": ["a batch of r²SCAN relaxations in our DFT code, 125 runs (108 atoms): 17 to 1,987 s each on 16 vCPUs (AMD EPYC, Intel Xeon).", "a batch of r²SCAN single points in our DFT code, 6 runs (108 atoms): 11 to 20 s each on 16 vCPUs (AMD EPYC).", "a batch of HSE06 relaxations in our DFT code, 39 runs (108 atoms): 105 to 1,555 s each on 16 vCPUs (AMD EPYC).", "a batch of HSE06 single points in our DFT code, 12 runs (108 atoms): 38 to 2,462 s each on 16 vCPUs (AMD EPYC)."]}